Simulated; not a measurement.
{"formula": "CsSb(PO4)2", "space_group": "P-3", "property": "elastic stiffness", "method": {"name": "r²SCAN, from the stresses under strains of about 1% with the atoms relaxed, at 0 K", "program": "dft", "known_error": "In our tests of r²SCAN on semiconductors and insulators without moments, the bulk modulus was typically 6% from the measured one (167 crystals), and the shear modulus 4%, mostly too high (57)."}, "notes": ["The constants are the independent ones, in Voigt's notation, with x along a and y in the plane of a and b.", "The first three moduli are a polycrystal's, as Hill's means of Reuss's and Voigt's bounds, and they give the sound speeds and the Debye temperature. The hydrostatic bulk modulus is a single crystal's, in the limit of zero pressure. The minimum conductivity is Cahill's estimate of what vibrations alone would carry in the same solid fully disordered, at high temperature, and isn't the crystal's.", "An elastically stable crystal can still have unstable vibrations.", "The values leave out spin–orbit coupling.", "The remaining notes are on the crystal's structure and ground state.", "The gap in r²SCAN is typically 20 to 30% too narrow, by our tests."], "structure": {"cell": {"a": 4.851, "c": 9.269}, "sites": [["Cs", "1a", 0, 0, 0], ["Sb", "1b", 0, 0, 0.5], ["P", "2d", "1/3", "2/3", 0.3123], ["O", "2d", "1/3", "2/3", 0.1528], ["O", "6g", 0.0551, 0.3498, 0.3745]], "relaxed_in": "r²SCAN", "starting_structure": "a measured one from the Crystallography Open Database"}, "values": {"bulk_modulus_GPa": 33.1, "shear_modulus_GPa": 28.7, "young_modulus_GPa": 66.8, "poisson_ratio": 0.16, "elastically_stable": true, "elastic_constants_GPa": {"C11": 97.9, "C12": 6.0, "C13": 17.7, "C33": 39.3, "C44": 23.0, "C14": -1.5, "C15": -0.2}, "density_g_per_cm3": 3.91, "hydrostatic_bulk_modulus_GPa": 30.9, "bulk_modulus_bounds_GPa": [30.9, 35.3], "shear_modulus_bounds_GPa": [26.1, 31.3], "universal_anisotropy_index": 1.1, "bulk_over_shear_modulus": 1.15, "young_moduli_along_x_y_z_GPa": [89.8, 89.8, 33.3], "linear_compressibilities_along_x_y_z_per_TPa": [6.25, 6.25, 19.8], "longitudinal_sound_speed_km_per_s": 4.27, "transverse_sound_speed_km_per_s": 2.71, "mean_sound_speed_km_per_s": 2.98, "debye_temperature_K": 354, "minimum_lattice_thermal_conductivity_W_per_m_K": 0.86}, "ground_state": {"method": "r²SCAN", "program": "dft", "energy_above_hull_meV_per_atom": 0, "magnetic_order": "none"}, "run_times": {"this_property": ["r²SCAN relaxation in a fixed cell for the elastic constants, 5 runs (12 atoms, 150 k-points): from 7 s (2 steps) to 22 s (6 steps) on 16 vCPUs (AMD EPYC), summing to 86 s."]}}